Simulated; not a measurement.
{"formula": "TiPd6Sn", "space_group": "P4/mmm", "property": "optical response and colour of a metal", "method": {"name": "r²SCAN", "program": "dft", "known_error": "In our tests on 21 metals, its reflectance near 633 nm missed the measured one by 4 percentage points in the median, but by 19 to 28 in copper, TiN and AuAl₂, and in an earlier test by 38 in VN."}, "notes": ["The spectrum is that of independent particles, without local fields or spin–orbit coupling. The free electrons' damping isn't calculated, but taken as 0.1 eV. The transitions between bands are smeared by 0.1 eV, and their lifetimes, which would smooth peaks and dips, are left out.", "A reflectance is a flat surface's at normal incidence, and the colour is that of its mirror reflection in daylight. They and ε are means over polarisations. The film is free-standing and has that mean ε, and the sunlight is AM1.5G. The sphere is far smaller than the wavelength, and a value for a range is a mean over photon energy. The dip is the lowest clear local minimum from 390 to 750 nm, and its place is only rough.", "The lowest plasmon is taken as the first energy at which ε₁ rises through zero with an ε₂ under 2, or under 5 if that zero is sharp."], "structure": {"cell": {"a": 3.952, "c": 7.877}, "sites": [["Ti", "1a", 0, 0, 0], ["Pd", "1c", 0.5, 0.5, 0], ["Pd", "1d", 0.5, 0.5, 0.5], ["Pd", "4i", 0, 0.5, 0.2394], ["Sn", "1b", 0, 0, 0.5]], "relaxed_in": "r²SCAN", "starting_structure": "a calculated one from the Alexandria database"}, "values": {"unscreened_plasma_energy_of_free_electrons_eV": 2.92, "least_unscreened_plasma_energy_over_polarisations_eV": 2.85, "polarisation_of_plasmon_and_onset": "none, as they are those of the mean ε", "lowest_plasmon_eV": null, "interband_onset_eV": null, "reflectance_percent": {"450 nm": 62, "550 nm": 68, "633 nm": 64, "650 nm": 62}, "permittivity_at_633_nm": {"ε1": 3.8, "ε2": 42}, "dip_in_reflectance": {"wavelength_nm": 400, "reflectance_percent": 61}, "interband_ε2": {"0.5 eV": 20, "0.75 eV": 40, "1 eV": 56, "1.25 eV": 47, "1.5 eV": 46, "2 eV": 43, "3 eV": 18, "5 eV": 6.1}, "colour_CIELAB": {"L*": 85, "a*": -3, "b*": 4, "C*": 5}, "sunlight_absorbed_by_an_opaque_piece_percent": 36, "daylight_through_a_10_nm_film_percent": 11, "width_of_hyperbolic_range_eV": 0.0, "absorption_of_a_small_sphere_in_water_um2_per_um3": {"400 to 700 nm": 10, "700 to 1350 nm": 2.8}, "mean_interband_ε2_from_800_to_2500_nm": 44}, "ground_state": {"method": "r²SCAN", "program": "dft", "energy_above_hull_meV_per_atom": 0, "magnetic_order": "none"}, "notes_on_the_results": {"notes": ["The free electrons' plasma energy is 2.92 eV (3.0 across c and 2.9 along c). The mean ε₁ first rises through zero at 0.37 eV, but with an ε₂ of 31 that is too damped to count as a plasmon. The mean ε has no plasmon up to 24 eV.", "Up to 8 eV, the mean ε₂ of the transitions between bands has a local peak of 56 at 1.0 eV. It is already over 1 at 0.3 eV, the lowest energy that is looked at, so no onset is given.", "The absorption of a small sphere of it in water has no strong, clear peak between 0.5 and 5 eV, but rises to 85 μm² per μm³ by 5 eV. The sphere's plasmon needs ε₁ near −3.5 and a small ε₂."]}, "run_times": {"this_property": ["r²SCAN single point with independent-particle optics (8 atoms, 486 k-points, 142 bands, k·p interpolation between the k-points): 75 s on 4 vCPUs (AMD EPYC)."]}}